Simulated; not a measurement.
{"formula": "CuMgCoF6", "space_group": "C2/c", "property": "phonon spectrum", "method": {"name": "harmonic phonons by finite displacements in r²SCAN+U", "program": "The DFT code for the forces and phonopy 4.13 for the interpolation, with our own scripts for the force constants and sums", "known_error": "In our tests of r²SCAN on magnetic insulators, mostly with a U, the highest optical frequency at Γ, without any longitudinal shift, was typically 1% from the measured one and at worst 35% (17 crystals), and the entropy, which lacks the spins' part, up to 22% too low (4)."}, "notes": ["The force constants are from frozen waves at 6 distinct wavevectors, on a superlattice that is at least 10 Å across.", "The LO–TO splitting is from Born charges and ε∞ found by perturbation theory with PBEsol+U, on the crystal as relaxed in PBEsol+U, with a U of 3.32 eV on Co and 7 eV on Cu, so the longitudinal modes and the highest frequency are less sure than the rest.", "The optical frequencies at Γ are without the shift of the longitudinal modes.", "The sums over the modes are given whether or not the crystal survives to each temperature, and leave out anharmonicity, thermal expansion and the spins' part.", "The forces are those of its calculated ferrimagnetic order at 0 K.", "An instability between the calculated wavevectors could be missed, as could a weak one to a uniform strain.", "The Debye temperature is that of a Debye spectrum with the same mean frequency, and can lie far from the usual one, which rests on the sound waves.", "The dispersion's lines are in the reciprocal axes of the conventional cell, and run from Γ up to the wave that doubles the primitive cell. A point with * is interpolated, which is least sure for the lowest branches, and can make a real mode imaginary. At ζ = 0 the longitudinal modes have their shift for that direction.", "Wavevectors q are in the reciprocal axes of the conventional cell. After ≡ comes the shortest equivalent one.", "The remaining notes are on the crystal's structure and ground state.", "r²SCAN+U can choose the wrong magnetic order, or give one to a crystal that really has none."], "caution": "The crystal's structure or ground state is in some doubt; see the notes after the results.", "structure": {"cell": {"a": 5.109, "b": 8.927, "c": 8.786, "beta": 91.08}, "sites": [["Cu", "4a", 0, 0, 0], ["Mg", "4e", 0, 0.3213, 0.25], ["Co", "4e", 0, 0.6545, 0.25], ["F", "8f", 0.1554, 0.1525, 0.375], ["F", "8f", 0.1718, 0.4864, 0.3708], ["F", "8f", 0.1814, 0.1826, 0.8654]], "relaxed_in": "r²SCAN+U (U = 2.3 eV on Co)", "starting_structure": "a calculated one from the Alexandria database"}, "values": {"has_imaginary_modes": false, "highest_frequency_cm-1": 580, "optical_frequencies_at_gamma_cm-1": [42, 107, 113, 125, 137, 144, 163, 165, 166, 178, 182, 187, 190, 203, 225, 235, 239, 239, 249, 252, 261, 266, 272, 273, 292, 293, 297, 306, 309, 315, 318, 330, 340, 345, 348, 370, 374, 381, 389, 396, 400, 401, 412, 416, 447, 459, 480, 492, 497, 507, 542], "highest_longitudinal_frequency_at_gamma_cm-1": 580, "frequencies_at_zone_boundary_cm-1": {"q = (0, 0, 1/2)": [37, 37, 63, 63, 94, 94, 134, 134, 161, 161, 165, 165, 173, 173, 202, 202, 219, 219, 239, 239, 243, 243, 250, 250, 262, 262, 286, 286, 302, 302, 306, 306, 317, 317, 332, 332, 341, 341, 366, 366, 391, 391, 405, 405, 416, 416, 445, 445, 485, 485, 497, 497, 543, 543], "q = (1, 0, 0) ≡ (0, 1, 0)": [81, 94, 103, 111, 115, 128, 136, 145, 148, 152, 157, 160, 167, 179, 181, 181, 192, 202, 211, 212, 228, 245, 251, 265, 266, 273, 273, 274, 286, 301, 306, 308, 315, 330, 333, 338, 356, 360, 362, 374, 385, 399, 418, 427, 428, 431, 446, 455, 466, 466, 497, 516, 516, 531], "q = (1/2, 1/2, 0)": [86, 88, 102, 107, 115, 124, 133, 139, 140, 148, 158, 165, 172, 179, 182, 189, 189, 195, 203, 205, 218, 236, 248, 256, 266, 267, 282, 294, 298, 308, 311, 324, 325, 330, 337, 342, 356, 360, 369, 372, 375, 392, 409, 419, 428, 430, 441, 444, 470, 473, 488, 490, 531, 555], "q = (1/2, 1/2, 1/2)": [92, 92, 103, 110, 116, 116, 128, 129, 155, 156, 158, 164, 165, 170, 178, 188, 194, 198, 205, 206, 219, 238, 255, 256, 266, 270, 285, 289, 296, 304, 309, 312, 329, 332, 332, 340, 349, 362, 363, 375, 387, 397, 411, 420, 423, 429, 440, 455, 467, 469, 488, 490, 538, 547], "q = (1, 0, 1/2) ≡ (0, 1, 1/2)": [93, 93, 108, 108, 116, 116, 141, 141, 145, 145, 152, 152, 175, 175, 178, 178, 209, 209, 222, 222, 228, 228, 258, 258, 262, 262, 266, 266, 300, 300, 310, 310, 318, 318, 346, 346, 350, 350, 380, 380, 393, 393, 411, 411, 422, 422, 456, 456, 483, 483, 495, 495, 523, 523]}, "dispersion_cm-1": {"(ζ, 0, 0)": {"ζ = 0": [0, 0, 0, 42, 107, 113, 125, 137, 144, 163, 166, 168, 178, 182, 187, 190, 203, 225, 235, 239, 249, 252, 255, 261, 266, 272, 273, 292, 296, 297, 306, 309, 318, 318, 330, 340, 345, 352, 370, 374, 384, 389, 400, 401, 412, 416, 416, 459, 480, 480, 492, 497, 542, 576], "ζ = 1/2*": [87, 92, 101, 111, 116, 127, 127, 132, 141, 145, 155, 160, 165, 176, 186, 191, 195, 198, 210, 212, 219, 229, 256, 259, 264, 281, 285, 289, 294, 299, 309, 310, 319, 329, 338, 343, 346, 371, 372, 377, 395, 399, 401, 407, 419, 423, 446, 451, 468, 470, 491, 496, 525, 558], "ζ = 1": [81, 94, 103, 111, 115, 128, 136, 145, 148, 152, 157, 160, 167, 179, 181, 181, 192, 202, 211, 212, 228, 245, 251, 265, 266, 273, 273, 274, 286, 301, 306, 308, 315, 330, 333, 338, 356, 360, 362, 374, 385, 399, 418, 427, 428, 431, 446, 455, 466, 466, 497, 516, 516, 531]}, "(0, ζ, 0)": {"ζ = 0": [0, 0, 0, 42, 107, 113, 125, 137, 144, 165, 166, 172, 178, 182, 188, 190, 203, 226, 235, 239, 249, 252, 253, 261, 266, 273, 273, 292, 293, 298, 306, 309, 315, 318, 330, 340, 345, 348, 370, 374, 381, 396, 400, 401, 411, 412, 447, 458, 480, 485, 492, 507, 542, 552], "ζ = 1/2*": [49, 59, 88, 103, 106, 111, 118, 126, 146, 160, 165, 170, 181, 185, 187, 191, 198, 206, 207, 229, 239, 246, 253, 260, 275, 275, 278, 287, 293, 299, 304, 309, 316, 320, 331, 334, 336, 356, 369, 375, 394, 397, 406, 412, 423, 426, 446, 456, 470, 479, 492, 510, 528, 543], "ζ = 1": [81, 94, 103, 111, 115, 128, 136, 145, 148, 152, 157, 160, 167, 179, 181, 181, 192, 202, 211, 212, 228, 245, 251, 265, 266, 273, 273, 274, 286, 301, 306, 308, 315, 330, 333, 338, 356, 360, 362, 374, 385, 399, 418, 427, 428, 431, 446, 455, 466, 466, 497, 516, 516, 531]}, "(0, 0, ζ)": {"ζ = 0": [0, 0, 0, 42, 107, 113, 130, 137, 146, 163, 166, 167, 182, 187, 190, 197, 203, 225, 236, 239, 239, 249, 252, 264, 266, 272, 273, 292, 295, 297, 306, 309, 318, 319, 330, 340, 345, 348, 370, 374, 381, 389, 400, 401, 412, 416, 433, 459, 480, 492, 495, 497, 542, 545], "ζ = 1/4*": [21, 28, 47, 48, 95, 109, 142, 143, 145, 146, 169, 171, 177, 181, 198, 198, 213, 223, 232, 238, 241, 248, 251, 260, 264, 266, 280, 290, 299, 300, 305, 308, 317, 318, 333, 336, 339, 347, 366, 372, 386, 390, 403, 404, 414, 416, 436, 455, 481, 489, 496, 497, 542, 544], "ζ = 1/2": [37, 37, 63, 63, 94, 94, 134, 134, 161, 161, 165, 165, 173, 173, 202, 202, 219, 219, 239, 239, 243, 243, 250, 250, 262, 262, 286, 286, 302, 302, 306, 306, 317, 317, 332, 332, 341, 341, 366, 366, 391, 391, 405, 405, 416, 416, 445, 445, 485, 485, 497, 497, 543, 543]}}, "density_of_states": {"bin_width_cm-1": 40, "percent_of_modes": [0, 2, 7, 10, 12, 8, 10, 11, 10, 8, 8, 6, 4, 3, 0]}, "mean_frequency_cm-1": 286, "mean_frequency_by_element_cm-1": {"Cu": 201, "Mg": 345, "Co": 222, "F": 301}, "debye_temperature_of_the_mean_frequency_K": 549, "widest_gap_cm-1": 0, "zero_point_energy_meV_per_atom": 53.2, "vibrational_free_energy_meV_per_atom": {"50 K": 53, "100 K": 51, "200 K": 41, "298 K": 23, "600 K": -74, "1000 K": -259}, "vibrational_entropy_J_per_K_mol_atoms": {"50 K": 1.2, "100 K": 5.1, "200 K": 14.4, "298 K": 22.1, "600 K": 38.0, "1000 K": 50.3}, "isochoric_heat_capacity_J_per_K_mol_atoms": {"50 K": 2.9, "100 K": 9.1, "200 K": 17.5, "298 K": 20.9, "600 K": 23.8, "1000 K": 24.5}, "isochoric_specific_heat_at_298_K_J_per_g_K": 0.723, "mean_on_site_force_constant_N_per_m": {"Cu": 192, "Mg": 198, "Co": 225, "F": 117}, "rms_displacement_along_one_axis_at_298_K_Å": {"Cu": 0.082, "Mg": 0.089, "Co": 0.088, "F": 0.103}, "rms_displacement_along_one_axis_at_0_K_Å": {"Cu": 0.041, "Mg": 0.052, "Co": 0.043, "F": 0.061}, "rms_displacement_by_axis_at_298_K_Å": {"Cu": {"a": 0.082, "b": 0.083, "c": 0.081}, "Mg": {"a": 0.087, "b": 0.082, "c": 0.098}, "Co": {"a": 0.083, "b": 0.079, "c": 0.101}, "F": {"a": 0.105, "b": 0.1, "c": 0.104}}}, "ground_state": {"method": "r²SCAN+U", "program": "dft", "energy_above_hull_meV_per_atom": 59, "magnetic_order": "ferrimagnetic", "kind_of_order_is_decided_in_this_method": false}, "notes_on_the_results": {"notes": ["The zone's boundary is listed only where a wave doubles the cell. The softest mode there has 51% of its kinetic energy on F, 23% on Co, 16% on Cu and 10% on Mg, and moves the atoms mostly along a. F moves furthest.", "The spectrum has no gap wider than 6 cm⁻¹.", "The remaining notes are on the crystal's structure and ground state.", "The crystal's relaxation began in space group P-31c with 18 atoms in the primitive cell, and didn't keep that symmetry.", "The magnetic order is undecided, since the lowest states are too close to rank with confidence.", "The crystal has moments on Cu, which has no U, and in our tests on such compounds the gap in r²SCAN+U was typically a third of HSE06's."]}, "run_times": {"this_property": ["r²SCAN+U single point, 134 runs (spin-polarised): from 35 s (36 atoms, 64 k-points) to 6.8 min (72 atoms, 32 k-points) on 16 vCPUs, summing to 4.4 h.", "PBEsol+U single point, 2 runs (36 atoms, 24 k-points, spin-polarised): 27 to 39 s each on 4 vCPUs (Intel Xeon).", "PBEsol+U single point, 2 runs (spin-polarised): 16 s (18 atoms, 180 k-points) and 31 s (36 atoms, 90 k-points) on 16 vCPUs (AMD EPYC).", "PBEsol+U search for the lowest filling of the orbitals (36 atoms, 12 k-points, spin-polarised, light settings): 90 s on 16 vCPUs (AMD EPYC).", "PBEsol+U relaxation (36 atoms, 24 k-points, spin-polarised, 8 steps): 20 s on 16 vCPUs (AMD EPYC).", "PBEsol+U single point with band energies, 3 runs (18 atoms, 180 k-points, spin-polarised): from 14 s (bands at 61 k-points) to 21 s (bands at 80 k-points) on 16 vCPUs (AMD EPYC), summing to 52 s.", "PBEsol+U DFPT permittivity and Born charges with their ground state (18 atoms, 75 k-points, spin-polarised): 4.8 min on 16 vCPUs (AMD EPYC).", "phonopy, phonon spectrum and thermal properties from given force constants (18 atoms): 8 s on 4 vCPUs (AMD EPYC).", "phonopy, phonon density of states from given force constants (18 atoms): 4 s on 4 vCPUs (AMD EPYC).", "phonopy, phonon dispersion from given force constants (18 atoms): 2 s on 4 vCPUs (AMD EPYC).", "Together these used 73 vCPU-hours."]}}